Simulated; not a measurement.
{"formula": "SrYPd4In2", "space_group": "P-6m2", "property": "orbital make-up of the electronic states", "method": {"name": "r²SCAN, with Löwdin's projections of the states", "program": "our DFT code", "known_error": "In our tests on 61 crystals, our DFT code and VASP agreed within 0.05 eV on a centre and 1 point on a share nine times in ten, but another choice of orbitals often changes a share by 10 to 60% of itself, and typically moves a centre by 0.1 eV, or by 0.3 for an early metal's d and 0.7 for a metal's p."}, "notes": ["Our DFT code projects the states on free atoms' orbitals, made orthogonal by Löwdin's method, and our own script averages over energy, so counts and shares are approximate.", "A shell's centre is the mean energy of the middle 80% of its filled states, over all its element's atoms, and its marks are the means around their 10% and 90% points. Its count includes its share of the bonds, so a formally empty shell has one too.", "Energies are from the Fermi level, and states are counted down to −12 eV, or −17 for Y 4d, In 5s and In 5p. A shell may have gaps between its marks, so its centre is a mean and needn't be a level. Weight in a distant band can pull a mark far out, and the centre too.", "Densities of states are of both spins, and are converged to about 5%, except beside narrow peaks and in dips. Those at the Fermi level are averaged over about 0.1 eV, so beside a steep edge they take in its tail.", "The rest of the states lies in shells that aren't named, such as most elements' outer s, or in no orbital, as between the atoms. Most metals' empty p shells aren't projected on, so their neighbours' counts and shares take in part of that weight.", "The empty d shell of Sr is projected on for the shares, and not for the counts.", "The d shells of Sr and Y are wide enough to take in part of the neighbours' states, so their weight in the filled states and at the Fermi level can be too high.", "These states are calculated without spin–orbit coupling, which would split In 5p."], "structure": {"cell": {"a": 4.601, "c": 9.477}, "sites": [["Sr", "1a", 0, 0, 0], ["Y", "1d", "1/3", "2/3", 0.5], ["Pd", "2g", 0, 0, 0.3442], ["Pd", "2h", "1/3", "2/3", 0.1986], ["In", "2i", "2/3", "1/3", 0.2643]], "relaxed_in": "r²SCAN", "starting_structure": "a calculated one from the Open Quantum Materials Database"}, "values": {"filled_shells": {"Y 4d": {"electrons_per_atom": 1.9, "centre_eV": -2.64, "lower_mark_eV": -5.5, "upper_mark_eV": -0.3}, "Pd 4d": {"electrons_per_atom": 9.4, "centre_eV": -3.04, "lower_mark_eV": -4.2, "upper_mark_eV": -1.9}, "In 5s": {"electrons_per_atom": 1.3, "centre_eV": -5.91, "lower_mark_eV": -7.3, "upper_mark_eV": -1.4}, "In 5p": {"electrons_per_atom": 2.2, "centre_eV": -2.7, "lower_mark_eV": -4.6, "upper_mark_eV": -0.3}}, "states_at_the_fermi_level_per_eV_per_atom": 0.52, "mean_states_per_eV_per_atom_in_ranges_from_the_fermi_level": {"−1.5 to 0 eV": 0.4, "−0.3 to 0 eV": 0.46, "0 to 0.3 eV": 0.52, "0 to 1.5 eV": 0.53}, "shares_at_the_fermi_level_percent": {"In 5p": 36, "Pd 4d": 18, "Y 4d": 17, "Sr 4d": 11, "In 5s": 3, "the rest": 15}, "states_at_the_fermi_level_per_eV_per_atom_of_its_element": {"Sr 4d": 0.45, "Y 4d": 0.71, "Pd 4d": 0.19, "In 5s": 0.054, "In 5p": 0.74}}, "ground_state": {"method": "r²SCAN", "program": "our DFT code", "energy_above_hull_meV_per_atom": 21, "magnetic_order": "none"}, "notes_on_the_results": {"notes": ["Within 1.5 eV of the Fermi level the density of states, per eV and atom and averaged over about 0.1 eV, is highest (0.72) at the upper end of that range. Within 1.5 eV of the Fermi level it is lowest (0.28) at −1.00 eV."]}, "run_times": {"this_property": ["Our DFT code, r²SCAN single point with density of states, 2 runs (8 atoms, 324 k-points, 2,023-point k-mesh for the density of states): 72 to 77 s each on 4 vCPUs (AMD EPYC).", "Of these, the runs added for the analysis of the shells (methods run: r²SCAN) used 5.1 vCPU-minutes.", "Of these, the runs added for the analysis of the Fermi level (methods run: r²SCAN) used 4.8 vCPU-minutes.", "A calculation may also rest on runs that weren't added for it."]}}